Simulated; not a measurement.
{"property": "hyperfine couplings of a paramagnetic defect, as ESR and ENDOR would see them", "host": "rock-salt MgO", "formula": "MgO", "defect": "B on a site of Mg next to F on a site of O", "symbol": "B_Mg–F_O", "charge": 1, "spin_S": "1/2", "method": "Every coupling is calculated by DFT, and not measured, in the plane-wave PAW program VASP 6.6.1 (a patched build), with the tensors as in Szász, Hornos, Marsman and Gali (Phys. Rev. B 88, 075202). Each is under its method's name: the screened hybrid HSE06; DD-PBE0, an unscreened hybrid with a share of 1/ε∞ = 0.333 of exact exchange (with ε∞ from r²SCAN in our DFT code); the meta-GGA r²SCAN; or the GGA PBEsol. With less exact exchange a trapped carrier tends to spread further. The cell has 160 sites, on r²SCAN's lattice from our DFT code, with the Γ point alone, a cutoff of 405 eV and the PAW files B, F, Mg_pv and O. The starting structure and the spin came from an earlier search over sites, shapes and spins, in r²SCAN and HSE06 in our DFT code. HSE06 relaxed it at that spin, aiming at forces under 0.05 eV/Å. Each method was then made self-consistent at that one structure and spin, from HSE06's orbitals. The contact term includes VASP's perturbative term for the core's polarisation at B, F and O, which VASP finds with a GGA's potential in every method. It leaves out the frozen core's polarisation at Mg. The calculation is scalar-relativistic, with no spin–orbit coupling, and so has no g shift and no orbital term. It has no vibrations either. Nuclear spins, moments and abundances are from EasySpin's table, after Stone (IAEA INDC(NDS)-0658 and 0650).", "lab_check": "For nuclei other than transition-metal guests' own, the method passed its check against 73 measured couplings of 45 centres: HSE06's median error in a coupling's size was 7%, with 65 within 30%. DD-PBE0's was 7%, r²SCAN's 10% and PBEsol's 19%. HSE06's median error in 16 measured quadrupole couplings' sizes was 8%, and 58 of 71 centres had the point group of their source's model. Signs weren't checked, and many of the measured values were read from abstracts or from others' tables. Another 8 measured centres have no finished calculation.", "known_error": "In tests in HSE06 on a few centres, the largest coupling of the atom with the most spin changed by up to 7% in a cell twice as large (5 centres, in SiC, AlN, Si₃N₄ and HfO₂), by up to 3% with a higher cutoff and finer grids (9 centres), and by under 1% when relaxed further (10). In the first two of those tests, weaker couplings changed by up to 11% and 6%. All of those were at the Γ point. For five more centres in smaller cells of InGaZnO₄, In₂O₃ and ZnO, three of them at a mean-value point, the higher cutoff and finer grids changed none by over 4%. In narrower gaps the spin reaches further, and the errors are larger: for Se⁺ in Si, in PBEsol, 512 sites on a mesh changed the nearest Si's coupling by about 20%, and a weaker one by over a factor of two. Each PAW file was tested on a few small radicals or free ions, against all-electron X2C in PySCF in the same functional, with the coupling's operator by our own code. Each isotope below has VASP's error in a for the worst test with s-like spin, and for the worst with pure p or d spin, whose a comes from polarisation alone, where there was such a test. Those errors are percentages of the all-electron HSE06 value, and a positive one lies on the side away from zero. With p or d spin, much of r²SCAN's and PBEsol's difference from HSE06 in a is this error in the core's treatment, so b and the atoms' spins compare the functionals more fairly. The field gradients weren't tested in that way. Quadrupole couplings of B, Zn, Ga, Ge and In may be somewhat off. Searching 61 defects again, with three times the random moves, found a lower state at 7 of their 183 stable charges (4%).", "definitions": "Couplings are for H = S·A·I, with the state's whole spin S, and include the sign of the isotope's magnetic moment. The isotropic part a is the contact term. The axial part b is half of the dipolar principal value of largest size, so an axial tensor has a + 2b along its axis and a − b across it. At g = 2, 28.0 MHz splits a line by 1 mT. Vzz is the electric field gradient's principal value of largest size, and η is |Vxx − Vyy|/|Vzz|. In the methods other than HSE06, b and Vzz are from the principal values whose axes lie nearest to HSE06's. An atom's spin is the net spin, in electrons, of all the space that is nearer to it than to any other atom, so a vacancy's is shared among its neighbours. The parts by angular momentum are those within its PAW sphere, which misses much of a diffuse orbital and can take in some of a neighbour's. Places are in Å from the defect's middle. They and the axes are in the Cartesian frame of the primitive cell below. A small v is a vacancy.", "structure_in_HSE06": {"in_words": "One B lies 0.68 Å from a 6-fold site of Mg, with 3 O at 1.51 to 1.53 Å and 3 Mg at 2.53 to 2.54 Å. One F lies on a 6-fold site of O, with 5 Mg at 2.00 to 2.20 Å. Those two atoms are 2.75 Å apart.", "atoms_as_element_x_y_z_spin": ["B -0.20 -0.20 1.35 0.64", "F 0.20 0.20 -1.35 0.05", "O 0.11 0.11 2.79 0.04", "O -1.67 0.10 1.05 0.05", "O 0.10 -1.67 1.05 0.05", "Mg 0.21 0.22 -3.35 0.00", "Mg -1.92 0.20 -1.12 0.00", "Mg 0.20 -1.92 -1.13 0.00", "Mg 0.22 2.38 -1.06 0.00", "Mg 2.38 0.22 -1.06 0.00", "Mg -1.97 -1.97 1.00 0.01", "Mg -1.96 0.20 3.14 0.01", "Mg 0.19 -1.96 3.14 0.01", "O 2.51 0.21 0.97 0.04", "O 0.21 2.51 0.97 0.04", "O 0.20 -1.88 -3.22 0.00", "O -1.88 0.21 -3.22 0.00", "O 2.30 0.21 -3.21 0.00", "O 0.20 2.30 -3.22 0.00", "O -1.86 2.26 -1.10 0.00", "O 2.26 -1.86 -1.10 0.00", "O -1.87 -1.87 -1.10 0.00"]}, "spin_on_all_atoms_by_element": {"HSE06": {"B": 0.64, "F": 0.05, "Mg": 0.05, "O": 0.26}, "DD-PBE0": {"B": 0.66, "F": 0.05, "Mg": 0.04, "O": 0.25}, "r²SCAN": {"B": 0.64, "F": 0.04, "Mg": 0.06, "O": 0.26}, "PBEsol": {"B": 0.55, "F": 0.05, "Mg": 0.12, "O": 0.29}}, "isotopes": {"¹¹B": {"I": "3/2", "γ/2π_MHz/T": 13.663, "Q_barn": 0.04059, "natural_abundance_percent": 80.1, "tests_on_radicals": {"with s-like spin": {"all_electron_a_in_HSE06_MHz": 375, "VASP's_error_percent": {"HSE06": 1, "r²SCAN": 2, "PBEsol": 4}}, "with pure p spin": {"all_electron_a_in_HSE06_MHz": -22.0, "VASP's_error_percent": {"HSE06": 99, "r²SCAN": -81, "PBEsol": 5}}, "VASP's_error_in_b_in_HSE06_percent": 2}}, "¹⁹F": {"I": "1/2", "γ/2π_MHz/T": 40.078, "natural_abundance_percent": 100.0, "tests_on_radicals": {"with s-like spin": {"all_electron_a_in_HSE06_MHz": 999, "VASP's_error_percent": {"HSE06": -1, "r²SCAN": 7, "PBEsol": 0}}, "with pure p spin": {"all_electron_a_in_HSE06_MHz": 153, "VASP's_error_percent": {"HSE06": 32, "r²SCAN": 205, "PBEsol": 59}}, "VASP's_error_in_b_in_HSE06_percent": 1}}, "¹⁷O": {"I": "5/2", "γ/2π_MHz/T": -5.774, "Q_barn": -0.0256, "natural_abundance_percent": 0.038, "tests_on_radicals": {"with s-like spin": {"all_electron_a_in_HSE06_MHz": -275, "VASP's_error_percent": {"HSE06": 3, "r²SCAN": 15, "PBEsol": 6}}, "with pure p spin": {"all_electron_a_in_HSE06_MHz": -58.8, "VASP's_error_percent": {"HSE06": 5, "r²SCAN": 69, "PBEsol": 19}}, "VASP's_error_in_b_in_HSE06_percent": 2}}, "²⁵Mg": {"I": "5/2", "γ/2π_MHz/T": -2.608, "Q_barn": 0.199, "natural_abundance_percent": 10.0, "tests_on_radicals": {"with s-like spin": {"all_electron_a_in_HSE06_MHz": -177, "VASP's_error_percent": {"HSE06": 0, "r²SCAN": -6, "PBEsol": 0}}, "VASP's_error_in_b_in_HSE06_percent": 1}}}, "about_the_shells": "No symmetry was imposed on the runs. The approximate point group has those of the crystal's operations that keep the nearby atoms within 0.07 Å (0.2 Å in a flexible network, if its bonds match), and the main spins and their couplings within 15%, in HSE06 or on a mesh if one was run. Spins and tensors are averaged over it, since the supercell and its k-point often have less symmetry than the defect. Where they split like nuclei by more than that, the group found is too low. A shell is the nuclei of one element that lie about as far from the defect's middle and whose principal values match within about 5% of the largest, by symmetry or by chance. Its values are their mean, and its place, neighbours and axis are those of one of them. Only the defect's own atoms, those with the most spin and the most strongly coupled are given, and none that lies nearly as close to the defect's image in the next cell. The values are for one frozen structure, whose spin can be gathered on fewer atoms than ESR finds. A real centre that hops or tunnels between like distortions shows their average, and one on another of the host's sites may differ.", "approximate_point_group": "Cs", "shells": [{"nucleus": "¹¹B", "count": 1, "role": "the defect's own and the one with the most spin in HSE06", "place_Å": "-0.20 -0.20 1.35", "neighbours": "3 O at 1.51 to 1.53 Å and 3 Mg at 2.53 to 2.54 Å", "spin_on_each_atom": {"HSE06": 0.644, "DD-PBE0": 0.657, "r²SCAN": 0.644, "PBEsol": 0.55}, "spin_in_its_sphere_in_HSE06": {"s": 0.119, "p": 0.267}, "isotropic_a_MHz": {"HSE06": 597, "DD-PBE0": 607, "r²SCAN": 637, "PBEsol": 519}, "core's_part_of_a_in_HSE06_MHz": -35.1, "axial_b_MHz": {"HSE06": 37.1, "DD-PBE0": 37.9, "r²SCAN": 37.4, "PBEsol": 30.6}, "principal_values_in_HSE06_MHz": [671, 560, 559], "axis_of_b_in_HSE06": "-0.56 -0.56 0.62", "quadrupole_coupling_eQVzz/h_MHz": {"HSE06": -1.29, "DD-PBE0": -1.38, "r²SCAN": -1.38, "PBEsol": -0.73}, "η_in_HSE06": 0.15}, {"nucleus": "¹⁹F", "count": 1, "role": "the defect's own", "place_Å": "0.20 0.20 -1.35", "from_the_nearest_atom_with_the_most_spin_Å": 2.75, "neighbours": "5 Mg at 2.00 to 2.20 Å", "spin_on_each_atom": {"HSE06": 0.047, "DD-PBE0": 0.047, "r²SCAN": 0.045, "PBEsol": 0.047}, "spin_in_its_sphere_in_HSE06": {"s": 0.004, "p": 0.01}, "isotropic_a_MHz": {"HSE06": 377, "DD-PBE0": 364, "r²SCAN": 380, "PBEsol": 460}, "core's_part_of_a_in_HSE06_MHz": -10.7, "axial_b_MHz": {"HSE06": 28.6, "DD-PBE0": 29.3, "r²SCAN": 30.1, "PBEsol": 25.2}, "principal_values_in_HSE06_MHz": [435, 349, 349], "axis_of_b_in_HSE06": "-0.01 -0.01 1.00"}, {"nucleus": "¹⁷O", "count": 2, "place_Å": "0.10 -1.67 1.05", "from_the_nearest_atom_with_the_most_spin_Å": 1.53, "neighbours": "1 B at 1.53 Å and 5 Mg at 2.09 to 2.40 Å", "spin_on_each_atom": {"HSE06": 0.052, "DD-PBE0": 0.053, "r²SCAN": 0.051, "PBEsol": 0.049}, "spin_in_its_sphere_in_HSE06": {"s": 0.007, "p": 0.026}, "isotropic_a_MHz": {"HSE06": -70.1, "DD-PBE0": -68.3, "r²SCAN": -76.7, "PBEsol": -78.2}, "core's_part_of_a_in_HSE06_MHz": 3.89, "axial_b_MHz": {"HSE06": -7.34, "DD-PBE0": -7.61, "r²SCAN": -7.43, "PBEsol": -6.18}, "principal_values_in_HSE06_MHz": [-84.8, -63.0, -62.5], "axis_of_b_in_HSE06": "0.41 0.75 -0.52", "quadrupole_coupling_eQVzz/h_MHz": {"HSE06": -4.25, "DD-PBE0": -4.26, "r²SCAN": -4.2, "PBEsol": -4.16}, "η_in_HSE06": 0.1}, {"nucleus": "¹⁷O", "count": 1, "place_Å": "0.11 0.11 2.79", "from_the_nearest_atom_with_the_most_spin_Å": 1.51, "neighbours": "1 B at 1.51 Å and 5 Mg at 2.09 to 2.46 Å", "spin_on_each_atom": {"HSE06": 0.036, "DD-PBE0": 0.037, "r²SCAN": 0.035, "PBEsol": 0.033}, "spin_in_its_sphere_in_HSE06": {"s": 0.005, "p": 0.017}, "isotropic_a_MHz": {"HSE06": -47.7, "DD-PBE0": -46.1, "r²SCAN": -53.1, "PBEsol": -54.5}, "core's_part_of_a_in_HSE06_MHz": 2.51, "axial_b_MHz": {"HSE06": -5.36, "DD-PBE0": -5.59, "r²SCAN": -5.38, "PBEsol": -4.31}, "principal_values_in_HSE06_MHz": [-58.4, -42.5, -42.2], "axis_of_b_in_HSE06": "-0.48 -0.48 0.74", "quadrupole_coupling_eQVzz/h_MHz": {"HSE06": -4.34, "DD-PBE0": -4.36, "r²SCAN": -4.32, "PBEsol": -4.22}, "η_in_HSE06": 0.09}, {"nucleus": "¹⁷O", "count": 2, "place_Å": "0.21 2.51 0.97", "from_the_nearest_atom_with_the_most_spin_Å": 2.77, "neighbours": "5 Mg at 1.97 to 2.06 Å", "spin_on_each_atom": {"HSE06": 0.043, "DD-PBE0": 0.043, "r²SCAN": 0.043, "PBEsol": 0.043}, "spin_in_its_sphere_in_HSE06": {"s": 0.005, "p": 0.022}, "isotropic_a_MHz": {"HSE06": -41.7, "DD-PBE0": -41.2, "r²SCAN": -43.8, "PBEsol": -45.6}, "core's_part_of_a_in_HSE06_MHz": 3.23, "axial_b_MHz": {"HSE06": -4.95, "DD-PBE0": -5.03, "r²SCAN": -5.28, "PBEsol": -4.7}, "principal_values_in_HSE06_MHz": [-51.6, -36.8, -36.7], "axis_of_b_in_HSE06": "0.01 1.00 0.10", "quadrupole_coupling_eQVzz/h_MHz": {"HSE06": 1.47, "DD-PBE0": 1.49, "r²SCAN": 1.4, "PBEsol": 1.19}, "η_in_HSE06": 0.15}, {"nucleus": "¹⁷O", "count": 1, "place_Å": "-1.92 -1.92 3.10", "from_the_nearest_atom_with_the_most_spin_Å": 3.0, "neighbours": "6 Mg at 2.10 to 2.12 Å", "spin_on_each_atom": {"HSE06": 0.002, "DD-PBE0": 0.002, "r²SCAN": 0.002, "PBEsol": 0.004}, "spin_in_its_sphere_in_HSE06": {"s": 0.001}, "isotropic_a_MHz": {"HSE06": -7.27, "DD-PBE0": -5.97, "r²SCAN": -8.29, "PBEsol": -14.8}, "core's_part_of_a_in_HSE06_MHz": -0.1, "axial_b_MHz": {"HSE06": -0.39, "DD-PBE0": -0.38, "r²SCAN": -0.38, "PBEsol": -0.4}, "principal_values_in_HSE06_MHz": [-8.05, -6.89, -6.88], "axis_of_b_in_HSE06": "-0.57 -0.57 0.60", "quadrupole_coupling_eQVzz/h_MHz": {"HSE06": 0.4, "DD-PBE0": 0.4, "r²SCAN": 0.41, "PBEsol": 0.34}, "η_in_HSE06": 0.0}, {"nucleus": "¹⁷O", "count": 2, "place_Å": "0.20 -4.00 3.07", "from_the_nearest_atom_with_the_most_spin_Å": 4.19, "neighbours": "6 Mg at 2.04 to 2.13 Å", "spin_on_each_atom": {"HSE06": 0.003, "DD-PBE0": 0.002, "r²SCAN": 0.003, "PBEsol": 0.004}, "spin_in_its_sphere_in_HSE06": {"s": 0.001, "p": 0.001}, "isotropic_a_MHz": {"HSE06": -4.9, "DD-PBE0": -4.06, "r²SCAN": -5.75, "PBEsol": -10.5}, "core's_part_of_a_in_HSE06_MHz": 0.13, "axial_b_MHz": {"HSE06": -0.37, "DD-PBE0": -0.37, "r²SCAN": -0.41, "PBEsol": -0.37}, "principal_values_in_HSE06_MHz": [-5.64, -4.54, -4.52], "axis_of_b_in_HSE06": "-0.13 0.80 -0.58", "quadrupole_coupling_eQVzz/h_MHz": {"HSE06": -0.22, "DD-PBE0": -0.21, "r²SCAN": -0.22, "PBEsol": -0.23}, "η_in_HSE06": 0.34}, {"nucleus": "²⁵Mg", "count": 2, "place_Å": "0.19 -1.96 3.14", "from_the_nearest_atom_with_the_most_spin_Å": 2.54, "neighbours": "6 O at 2.04 to 2.11 Å and 1 B at 2.54 Å", "spin_on_each_atom": {"HSE06": 0.006, "DD-PBE0": 0.005, "r²SCAN": 0.006, "PBEsol": 0.008}, "spin_in_its_sphere_in_HSE06": {"s": 0.002}, "isotropic_a_MHz": {"HSE06": -3.85, "DD-PBE0": -3.32, "r²SCAN": -3.93, "PBEsol": -6.38}, "axial_b_MHz": {"HSE06": -0.16, "DD-PBE0": -0.16, "r²SCAN": -0.14, "PBEsol": -0.14}, "principal_values_in_HSE06_MHz": [-4.16, -3.72, -3.66], "axis_of_b_in_HSE06": "0.10 -0.65 0.75", "quadrupole_coupling_eQVzz/h_MHz": {"HSE06": -1.38, "DD-PBE0": -1.38, "r²SCAN": -1.31, "PBEsol": -1.05}, "η_in_HSE06": 0.23}], "agreement_between_methods": {"about": "Each is against HSE06. The overlap is 1 − Σ|s − s′|/Σ(|s| + |s′|) over all atoms, and is 1 where their spins are the same. The counts and the mean are over the shells above that have a principal value of 5 MHz or more in HSE06, and the mean is of the changes' sizes, in the principal value whose axis lies nearest to that of HSE06's largest.", "DD-PBE0": {"overlap_of_the_atoms'_spins": 0.99, "shells_with_the_same_sign_of_a": "7 of 7", "same_strongest_shell": true, "mean_change_in_the_largest_principal_value_percent": 6}, "r²SCAN": {"overlap_of_the_atoms'_spins": 0.99, "shells_with_the_same_sign_of_a": "7 of 7", "same_strongest_shell": true, "mean_change_in_the_largest_principal_value_percent": 8}, "PBEsol": {"overlap_of_the_atoms'_spins": 0.9, "shells_with_the_same_sign_of_a": "7 of 7", "same_strongest_shell": true, "mean_change_in_the_largest_principal_value_percent": 35}}, "host_crystal": {"space_group": "Fm-3m", "primitive_cell_Å": ["2.1019 -2.1019 0.0000", "-2.1019 0.0000 -2.1019", "2.1019 2.1019 0.0000"], "supercell_matrix": [[1, 4, 5], [-1, -2, 3], [3, -2, -1]], "nearest_image_Å": 12.6}, "run_times": ["a rough start in PBEsol or PBEsol+U, an HSE06 relaxation, and the couplings in HSE06 and then in the three other methods, in VASP (160 atoms): 2,280 s on 16 vCPUs (Intel Xeon)."]}